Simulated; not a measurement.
{"formula": "Fe6CoGe", "space_group": "R-3m", "property": "orbital make-up of the electronic states", "method": {"name": "r²SCAN, with Löwdin's projections of the states", "program": "our DFT code", "known_error": "In our tests on 61 crystals, our DFT code and VASP agreed within 0.05 eV on a centre and 1 point on a share nine times in ten, but another choice of orbitals often changes a share by 10 to 60% of itself, and typically moves a centre by 0.1 eV, or by 0.3 for an early metal's d and 0.7 for a metal's p."}, "notes": ["Our DFT code projects the states on free atoms' orbitals, made orthogonal by Löwdin's method, and our own script averages over energy, so counts and shares are approximate.", "A shell's centre is the mean energy of the middle 80% of its filled states, over all its element's atoms, and its marks are the means around their 10% and 90% points. Its count includes its share of the bonds, so a formally empty shell has one too.", "Energies are from the Fermi level, and states are counted down to −12 eV, or −17 for Ge 4s and Ge 4p. A shell may have gaps between its marks, so its centre is a mean and needn't be a level. Weight in a distant band can pull a mark far out, and the centre too.", "Densities of states are of both spins, and are converged to about 5%, except beside narrow peaks and in dips. Those at the Fermi level are averaged over about 0.1 eV, so beside a steep edge they take in its tail.", "The rest of the states lies in shells that aren't named, such as most elements' outer s, or in no orbital, as between the atoms. Most metals' empty p shells aren't projected on, so their neighbours' counts and shares take in part of that weight.", "The remaining notes are on the crystal's structure and ground state.", "r²SCAN puts the magnetic metals Cr, Fe and Co too low in energy beside many of their compounds, so one that has been made can seem unstable, most of all where that element is among its competing phases.", "r²SCAN can give a metal moments that are too large, or that the real one lacks, and can choose the wrong order."], "structure": {"cell": {"a": 4.051, "c": 19.955}, "sites": [["Fe", "6c", 0, 0, 0.1215], ["Fe", "6c", 0, 0, 0.2478], ["Fe", "6c", 0, 0, 0.3722], ["Co", "3a", 0, 0, 0], ["Ge", "3b", 0, 0, 0.5]], "relaxed_in": "r²SCAN", "starting_structure": "a calculated one from the Alexandria database"}, "values": {"filled_shells": {"Fe 3d": {"electrons_per_atom": 6.8, "centre_eV": -2.76, "lower_mark_eV": -4.9, "upper_mark_eV": -1.0}, "Co 3d": {"electrons_per_atom": 7.7, "centre_eV": -2.93, "lower_mark_eV": -4.9, "upper_mark_eV": -1.4}, "Ge 4s": {"electrons_per_atom": 1.5, "centre_eV": -10.1, "lower_mark_eV": -11.5, "upper_mark_eV": -4.4}, "Ge 4p": {"electrons_per_atom": 3.4, "centre_eV": -4.65, "lower_mark_eV": -6.9, "upper_mark_eV": -1.4}}, "states_at_the_fermi_level_per_eV_per_atom": 0.54, "mean_states_per_eV_per_atom_in_ranges_from_the_fermi_level": {"−1.5 to 0 eV": 0.89, "−0.3 to 0 eV": 0.45, "0 to 0.3 eV": 0.56, "0 to 1.5 eV": 0.71}, "shares_at_the_fermi_level_percent": {"Fe 3d": 77, "Ge 4p": 6, "Co 3d": 3, "Ge 4s": 1, "the rest": 13}, "states_at_the_fermi_level_per_eV_per_atom_of_its_element": {"Fe 3d": 0.56, "Co 3d": 0.12, "Ge 4s": 0.048, "Ge 4p": 0.27}}, "ground_state": {"method": "r²SCAN", "program": "our DFT code", "energy_above_hull_meV_per_atom": 20, "magnetic_order": "ferromagnetic"}, "notes_on_the_results": {"notes": ["Within 1.5 eV of the Fermi level the density of states, per eV and atom and averaged over about 0.1 eV, is highest (1.81) at −1.40 eV. Within 1.5 eV of the Fermi level it is lowest (0.26) at −0.35 eV."]}, "run_times": {"this_property": ["Our DFT code, r²SCAN single point with density of states (8 atoms, 10×10×10 k-mesh, 19×19×19 k-mesh for the density of states, spin-polarised): 65 s on 16 vCPUs (AMD EPYC)."]}}